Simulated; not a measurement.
{"formula": "SrMgSi", "space_group": "Pnma", "property": "point defect", "of": {"defect": "La on Sr's site"}, "method": {"name": "r²SCAN supercell at one k-point, searched from several starting structures in PBEsol, corrected for its size, and set against HSE06's band edges", "program": "VASP 6.6.1, with our DFT code for the band edges and the permittivity, and pydefect 0.10.1 for the correction"}, "notes": ["Aligned by the mean electrostatic potential, HSE06's valence-band top lies 0.16 eV below r²SCAN's, and its conduction-band bottom 0.04 eV below r²SCAN's, whose gap is 0.23 eV with the supercell's settings. Unless it is said below, a deep level stays put while those edges move, so its depth changes by that edge's shift.", "Only the nearest neighbours are listed, so longer bonds may be left out.", "The remaining notes are on the crystal's structure and ground state.", "A real form can lie above another if it is made at high pressure or temperature. DFT can also misrank two forms, as r²SCAN puts rutile above anatase, and hcp Co above bcc."], "caution": "Some of these results are doubtful; see the notes after them.", "structure": {"cell": {"a": 7.82, "b": 4.597, "c": 8.476}, "sites": [["Sr", "4c", 0.0139, 0.25, 0.1843], ["Mg", "4c", 0.1427, 0.25, 0.5646], ["Si", "4c", 0.2824, 0.25, 0.8923]], "relaxed_in": "r²SCAN", "starting_structure": "a calculated one from the Materials Project"}, "values": {"host_band_gap_eV": 0.35, "stable_charges": [1, 0], "transition_levels": [{"charges": "+1/0", "above_valence_band_eV": 0.35, "below_conduction_band_eV": 0.01, "kind": "shallow donor"}], "formation_energy_with_fermi_level_at_valence_band_top_eV": {"+1": -0.06, "0": 0.29}, "formation_energy_with_fermi_level_in_mid_gap_eV": 0.12, "growth_for_these_energies": {"favours_the_defect": "most", "chemical_potentials_from_elements_at_0_K_eV": {"La": -0.75, "Sr": -0.33}, "in_equilibrium_with": ["elemental Mg", "solid La₂MgSi₂ from the Materials Project"]}}, "ground_state": {"method": "r²SCAN", "program": "our DFT code", "energy_above_hull_meV_per_atom": 12, "magnetic_order": "none"}, "notes_on_the_results": {"notes": ["Charges from +1 to −1 were calculated, in a supercell of 48 atoms whose images lie 11.5 Å apart. There, at one mean-value k-point, away from Γ, VASP relaxed eleven defect structures with PBEsol, and then, with r²SCAN, the best at each charge that the defect held. A relaxation stops, often at its first step in the second functional, once it is predicted to gain under 4 meV more in the first or 8 meV in the second, and that gain is counted. One that runs out of steps may have up to 50 meV left. The size correction (after Kumagai and Oba) uses a static permittivity of 24 to 30 by axis, from our DFT code's perturbation theory with r²SCAN. That functional gives this crystal a direct gap of only 0.27 eV, so the permittivity is a rough one, from a coarse k-mesh that avoids the points of high symmetry.", "The level (+1/0) is shallow: no deeper state of its electron was found by a search that began in PBEsol, and a hydrogen-like model with a calculated band mass of 0.4 free-electron masses binds it by under 0.01 eV.", "At a charge of +1, it has 5 Si at 3.11 to 3.27 Å, 6 Mg at 3.38 to 3.68 Å and 2 Sr at 3.89 to 3.92 Å, where Sr had 5 Si at 3.25 to 3.33 Å, 6 Mg at 3.36 to 3.68 Å and 2 Sr at 3.88 Å.", "Where La has a partly filled d or f shell, its levels are less sure, since r²SCAN misplaces such a shell. At a charge of −1 the extra electrons spread widely from each of the search's usual starting structures that settled in PBEsol, whose conduction band lies too low. So four distorted starting structures were relaxed again at a k-point where that band lies 0.25 eV higher. None gave a settled structure with those electrons localised in the gap. A DX centre isn't ruled out.", "With the Fermi level at the valence-band top, the formation energy is 1.10 eV at a charge of −1. By these runs that charge is never stable, and in a larger cell the defect may not keep it.", "With the Fermi level less than 0.06 eV above the valence-band top its energy is below zero, so it would form until it had pushed the Fermi level back.", "The remaining notes are on the crystal's structure and ground state.", "The crystal lies 12 meV per atom above another structure of this formula, one built by analogy with a form of BaMgSi, in space group P4/nmm.", "In r²SCAN, a gap as narrow as this crystal's is often half the real one, or less."], "on_the_method": {"known_error": "Twenty donors' levels were 0.15 eV from measured ones on average, but the seven deeper than 0.1 eV were 0.4 off and the worst 1.4; formation energies were 0.5 eV off for Schottky and Frenkel pairs, nearly all in halides, and a like calculation of neutral oxygen vacancies was 0.8 eV off."}}, "run_times": {"this_property": ["Our DFT code, r²SCAN single point (12 atoms, 45 k-points): 5 s on 4 vCPUs (AMD EPYC).", "Our DFT code, HSE06 single point with band energies, 2 runs (12 atoms, 54 k-points, bands at 4 k-points): 80 to 91 s each on 16 vCPUs (Intel Xeon).", "Our DFT code, r²SCAN single point with band energies (12 atoms, 72 k-points, bands at 4 k-points): 7 s on 4 vCPUs (AMD EPYC).", "Our DFT code, r²SCAN DFPT permittivity and Born charges with their ground state (12 atoms, 45 k-points): 98 s on 16 vCPUs (Intel Xeon).", "Our DFT code, r²SCAN DFPT Γ-point phonons with their ground state (12 atoms, 45 k-points): 7.0 min on 16 vCPUs (Intel Xeon).", "pydefect, finite-size charge corrections, 12 runs: 2 to 3 s each on 4 vCPUs, summing to 27 s.", "Its runs, timed or not, include those on the perfect crystal, and any on an element, but not those behind its hull of competing phases."]}}